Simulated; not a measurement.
{"formula": "LiBaPuS3", "space_group": "P2_1/m", "property": "magnetic ground state among collinear orders", "method": {"name": "r²SCAN+rVV10", "program": "dft", "known_error": "On compounds of Ce, Yb and the actinides in our tests, it told rightly whether a magnet has a net moment or is an antiferromagnet in 29 of 41, and gave moments to 30 of 43 that have no magnetic order."}, "notes": ["The moments are spins alone, and a site's is that within a sphere whose radius is about 0.4 of its atom's shortest bond.", "A label such as S1 counts that element's sites, in the structure's order.", "The values with spin–orbit coupling rest on a further run, with no atom moved and the spins started along c. All the others leave it out. A small change in an actinide's spin doesn't show that the coupling matters little.", "A partly filled 5f shell has several states in r²SCAN, and a calculation can end in one that is up to 0.1 eV per atom above the lowest, with another gap and another ranking of the magnetic orders.", "The moments on plutonium are the spins alone, without the orbital moment, which opposes the spin and is usually as large or larger. The real moments on plutonium, and their order, may be quite different, or they may vanish. With five 5f electrons plutonium's real moment is about 1 μB at most, and with six it is zero, so a larger spin here doesn't mean a larger real moment.", "r²SCAN puts the filled 5f levels of plutonium too high and the empty ones too low, so the real gap may be much wider than r²SCAN's.", "The ground state's two gaps alone don't show whether spin–orbit coupling has inverted the bands.", "With spin–orbit coupling a gap in r²SCAN+rVV10 is usually too narrow, unless the bands are inverted, so it needn't be nearer the real one than the gap without."], "caution": "Some of these results are doubtful; see the notes after them.", "values": {"magnetic_order": "ferromagnetic", "kind_of_order_is_decided_in_this_method": false, "net_moment_μB_per_formula_unit": 5.0, "magnetisation_T": 0.38, "site_moments_μB": {"Pu": 4.71, "S1": -0.04, "S2": -0.05}, "with_spin_orbit": {"sizes_of_spin_moments_μB": {"Pu": 4.53}, "net_spin_moment_μB_per_formula_unit": 4.84}, "without_it_on_the_same_k_points": {"sizes_of_spin_moments_μB": {"Pu": 4.71}, "net_spin_moment_μB_per_formula_unit": 5.0}, "list_of_orders": [{"order": "parallel spins", "energy_meV_per_magnetic_atom": 0}, {"order": "spins opposed in none of the Pu–Pu pairs at 4.13 Å, none at 7.24 Å and all at 7.48 Å", "energy_meV_per_magnetic_atom": 0.2}, {"order": "spins opposed in none of the Pu–Pu pairs at 4.13 Å, all at 7.24 Å and none at 7.48 Å", "energy_meV_per_magnetic_atom": 0.4}, {"order": "spins opposed in none of the Pu–Pu pairs at 4.13 Å, all at 7.24 Å and all at 7.48 Å", "energy_meV_per_magnetic_atom": 0.8}, {"order": "spins opposed in all of the Pu–Pu pairs at 4.13 Å, none at 7.24 Å and all at 7.48 Å", "energy_meV_per_magnetic_atom": 4.6}]}, "structure": {"cell": {"a": 8.564, "b": 4.146, "c": 8.847, "beta": 103.75}, "sites": [["Li", "2e", 0.0861, 0.25, 0.0907], ["Ba", "2e", 0.1886, 0.25, 0.7401], ["Pu", "2e", 0.6694, 0.25, 0.6626], ["S", "2e", 0.1169, 0.25, 0.366], ["S", "2e", 0.5546, 0.25, 0.3367], ["S", "2e", 0.8016, 0.25, 0.98]], "relaxed_in": "r²SCAN+rVV10", "starting_structure": "a calculated one from the Alexandria database"}, "ground_state": {"method": "r²SCAN+rVV10", "program": "dft", "energy_above_hull_meV_per_atom": 12}, "notes_on_the_results": {"notes": ["By their coarse meshes of k-points, the list's energies can be several meV off.", "The magnetic order is undecided, since the lowest states are too close to rank with confidence. One of them has opposed spins and no net moment, and the values are for another.", "This is the lowest state found from nine collinear starts. The list's distances and energies, per Pu, are from rougher runs with fewer k-points, on the structure relaxed from parallel spins. With the full k-points, and relaxed only where that promised a gain, the best other state lies 0.2 meV per Pu higher. The gap depends on the order: in r²SCAN+rVV10 and on the same k-points, another state, with opposed spins and no net moment, has a gap that is 0.07 eV wider. In the rougher runs, an opposed order at +0.4 meV per Pu has a gap in r²SCAN+rVV10 that is 0.18 eV wider than parallel spins'. The list leaves out further states, from +4.2 up."]}}